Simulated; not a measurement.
{"formula": "Co6NiP4", "space_group": "P-6m2", "property": "plasma frequency and Fermi velocity", "method": {"name": "r²SCAN", "program": "The DFT code and BoltzTraP2 26.3.1", "known_error": "In our tests on 28 metals, its plasma frequencies missed the measured ones by 13% in the median and were mostly too high, most of all in the magnets Fe and FeSn, at 1.7 and 2.6 times the measured."}, "notes": ["BoltzTraP2 interpolated the bands from 140 irreducible k-points. The sums over the Fermi surface are at 300 K, without spin–orbit coupling. The plasma frequency is Drude's, unscreened. All electrons are taken to have one mean free path λ, which isn't calculated. Correlations that make electrons heavier are left out.", "These are the figures of the magnetic order that is given, and can change much with that order.", "The remaining notes are on the crystal's structure and ground state.", "r²SCAN puts the magnetic metals Cr, Fe and Co too low in energy beside many of their compounds, so one that has been made can seem unstable, most of all where that element is among its competing phases.", "r²SCAN can give a metal moments that are too large, or that the real one lacks, and can choose the wrong order."], "caution": "The crystal's structure or ground state is in some doubt; see the notes after the results.", "structure": {"cell": {"a": 6.524, "c": 3.205}, "sites": [["Co", "3j", 0.5367, 0.4633, 0], ["Co", "3k", 0.197, 0.803, 0.5], ["Ni", "1a", 0, 0, 0], ["P", "1c", "1/3", "2/3", 0], ["P", "3k", 0.8223, 0.1777, 0.5]], "relaxed_in": "r²SCAN", "starting_structure": "a calculated one from the Alexandria database"}, "values": {"plasma_frequency_eV": 1.94, "rms_fermi_velocity_1e5_m_per_s": 1.98, "resistivity_times_mean_free_path_1e-16_ohm_m2": 29.1, "lowest_plasma_frequency_eV": 1.79, "highest_plasma_frequency_eV": 2.2, "resistivity_times_mean_free_path_along_best_axis_1e-16_ohm_m2": 22.5, "resistivity_times_mean_free_path_along_worst_axis_1e-16_ohm_m2": 34.1}, "ground_state": {"method": "r²SCAN", "program": "dft", "energy_above_hull_meV_per_atom": 44, "magnetic_order": "antiferromagnetic", "kind_of_order_is_decided_in_this_method": false}, "notes_on_the_results": {"notes": ["The plasma frequency is 1.79 eV in the ab plane and 2.20 along c, with a root mean square of 1.94. On their own k-mesh, these sums have 0.39 states per eV and atom at the Fermi level.", "The resistivity times λ is 34.1 × 10⁻¹⁶ Ω m² in the ab plane and 22.5 along c, with a harmonic mean of 29.1.", "The remaining notes are on the crystal's structure and ground state.", "The magnetic order is undecided, since the lowest states are too close to rank with confidence."]}, "run_times": {"this_property": ["r²SCAN single point with band energies, 3 runs (22 atoms, 512 k-points, spin-polarised): from 72 s (bands at 58 k-points) to 3.1 min (bands at 320 k-points) on 16 vCPUs (AMD EPYC), summing to 6.1 min.", "BoltzTraP2, band interpolation and Boltzmann transport, 2 runs (22 atoms, 16 bands): 7 s (58 irreducible k-points) and 7 s (140 irreducible k-points) on 4 vCPUs (AMD EPYC).", "Together these used 98 vCPU-minutes."]}}